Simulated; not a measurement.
{"formula": "RbZr2Se6", "space_group": "Immm", "property": "Bader charges", "method": {"name": "r²SCAN+rVV10, with Bader's analysis of the density", "program": "our DFT code", "known_error": "In our tests on over 100 crystals, our DFT code's and VASP's mean charges of an element differed by 0.01 e in the median, and by about 0.3 e at most, in perchlorates, where our DFT code's match a calculation with all the electrons."}, "notes": ["Sites are numbered by element in the order of the structure's list, and are given only where an element's atoms differ by 0.05 e or more.", "A Bader charge is not an oxidation state: in a salt it's usually smaller, and in an alloy it also counts how the atoms share the space.", "Our own script averages the atoms' charges, and gives any maximum of the density on a bond between two like atoms of a non-metal or metalloid to those atoms.", "Electrons between the atoms, as in an electride, count as an atom's unless the density has a maximum there."], "structure": {"cell": {"a": 3.787, "b": 5.336, "c": 22.805}, "sites": [["Rb", "2a", 0, 0, 0], ["Zr", "4i", 0, 0, 0.1832], ["Se", "4j", 0.5, 0, 0.2698], ["Se", "8l", 0, 0.2519, 0.3853]], "relaxed_in": "r²SCAN+rVV10", "starting_structure": "a calculated one, made by putting other elements into a structure from the Materials Project or the Crystallography Open Database and relaxing it with the learned potential PET-OMat"}, "values": {"mean_charges_e": {"Rb": 0.81, "Zr": 1.98, "Se": -0.8}, "charges_of_unlike_sites_e": {"Se1": -1.01, "Se2": -0.69}, "mean_basin_volumes_Å3": {"Rb": 27.6, "Zr": 13.2, "Se": 28.4}}, "ground_state": {"method": "r²SCAN+rVV10", "program": "our DFT code", "energy_above_hull_meV_per_atom": 0, "magnetic_order": "none"}, "notes_on_the_results": {"notes": ["The basins leave out 3% of the cell, where the density is under 0.001 electrons per bohr³."]}, "run_times": {"this_property": ["Our DFT code, r²SCAN+rVV10 single point with Bader charges (9 atoms, 405 k-points): 19 s on 16 vCPUs (Intel Xeon)."]}}